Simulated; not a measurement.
{"formula": "CaAl2S4", "space_group": "Fddd", "property": "vacancy", "of": {"defect": "Al vacancy", "site": ["Al", "32h", 0.0841, 0.3038, 0.2499], "charge": 0}, "method": {"name": "r²SCAN supercell, relaxed in a fixed cell", "program": "dft", "known_error": "In 25 pure metals the vacancy's energy was 0.3 eV from the measured one on average and up to 1.1 eV off, and five vacancies other than O's in compounds with a gap were 0.2 to 1.1 eV too low; no alloy or metallic compound was checked, and of magnetic compounds only two oxides, whose O vacancies were 0.3 and 0.9 eV too high."}, "notes": ["It is in a supercell of 112 atoms that repeats every 12.1 Å.", "In the compound the chemical potential of Al is at most its element's, and wherever it is lower, the vacancy costs less by as much.", "Only the neutral defect was calculated, though in a crystal with a gap a charged one may cost less.", "An element's sites are numbered in the order in which the structure lists them.", "The remaining notes are on the crystal's structure and ground state.", "The gap in r²SCAN is typically 20 to 30% too narrow, by our tests."], "values": {"formation_energy_with_its_atom_put_in_its_element_eV": 6.13, "the_same_with_no_atom_moved_eV": 7.0, "element_as": "fcc Al (space group Fm-3m)", "change_of_net_moment_muB": 1.0}, "structure": {"origin_choice": 2, "cell": {"a": 12.084, "b": 20.072, "c": 20.233}, "sites": [["Ca", "8a", 0.125, 0.125, 0.125], ["Ca", "8b", 0.125, 0.125, 0.625], ["Ca", "16g", 0.125, 0.125, 0.3731], ["Al", "32h", 0.0841, 0.3038, 0.2499], ["Al", "32h", 0.1228, 0.2615, 0.7505], ["S", "32h", 0.001, 0.0002, 0.9155], ["S", "32h", 0.0011, 0.2503, 0.6661], ["S", "32h", 0.004, 0.3445, 0.4988], ["S", "32h", 0.0146, 0.079, 0.7509]], "relaxed_in": "r²SCAN", "starting_structure": "a calculated one from the Materials Project"}, "ground_state": {"method": "r²SCAN", "program": "dft", "energy_above_hull_meV_per_atom": 0, "magnetic_order": "none"}, "notes_on_the_results": {"notes": ["Of the sites that DFT relaxed, the cheapest is Al1.", "Relaxing moves the nearest atoms: 4 S by between 0.89 Å inwards and 0.18 Å outwards. That counts only the distance from the site, and the whole move is up to 1.35 Å. The distances that shorten by 0.4 Å or more, to under 3.6 Å, are 1 S–S from 3.50 to 2.11 Å and 1 Al–S from 3.61 to 3.08 Å.", "The crystal's gap in r²SCAN is 3.88 eV, and the vacancy leaves 1.0 electrons in it, about 0.5 eV above the valence band, and 1.0 empty states in it, about 1.0 eV above the valence band, and 2.0 empty states in it, about 2.8 eV above the valence band. Further filled levels lie up to about 0.3 eV above the valence band.", "A learned potential (PET-OMat) gave DFT its first guesses. It also pushed the atoms around this vacancy to look for other minima, and the lowest that it reached in that way led DFT to a higher form. 16 further starting structures for DFT had a new bond between two of the vacancy's anions, or one anion moved into the empty site. Those gave no clearly lower form. Also relaxed: Al2 from a starting structure with bonded anions, 0.01 eV higher (its largest move is S's 1.11 Å, its shortest new contact is S–S at 2.12 Å and its highest filled level lies about 0.4 eV above the valence band); Al2 from its first guess, 0.03 eV higher (its largest move is S's 0.62 Å and its shortest new contact is S–S at 2.17 Å); Al1 from a pushed guess, 0.07 eV higher (its largest move is S's 0.66 Å, its shortest new contact is S–S at 2.17 Å and its highest filled level lies about 0.3 eV above the valence band); Al1 from a starting structure with bonded anions, 0.14 eV higher; Al1 from a starting structure with bonded anions, 0.18 eV higher; Al2 from a starting structure with an anion in the empty site, 0.24 eV higher; Al2 from a starting structure with bonded anions, 0.78 eV higher."]}, "run_times": {"this_property": ["The learned potential PET-OMat, relaxations of a supercell with a vacancy (111 atoms, 2 defect positions): 73 s on 16 vCPUs (AMD EPYC).", "r²SCAN relaxation in a fixed cell, 45 runs (2 k-points): from 23 s (111 atoms, 7 steps) to 2.0 min (111 atoms, spin-polarised, 9 steps) on 16 vCPUs (AMD EPYC), summing to 39 min.", "r²SCAN single point, 52 runs: from 12 s (56 atoms, 16 k-points) to 95 s (111 atoms, 8 k-points, spin-polarised) on 16 vCPUs (AMD EPYC), summing to 31 min.", "r²SCAN single point (56 atoms, 4 k-points): 23 s on 4 vCPUs (AMD EPYC).", "Together these used 19 vCPU-hours.", "Its runs, timed or not, include those on the perfect crystal, but not any shared ones behind its element's energy."]}}